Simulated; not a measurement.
{"formula": "LiH", "space_group": "Fm-3m", "property": "a first look at the mean thermal expansion and, from orthorhombic up, each axis's", "method": {"name": "quasi-harmonic phonons in a learned potential, starting from the crystal as relaxed in r²SCAN", "program": "the learned potential PET-MAD", "settings": {"potential": "PET-MAD"}, "run_in": "PET-MAD", "by_quantity": ["bulk modulus: PET-MAD, Reuss's bound at 300 K, on a structure that the potential relaxed and DFT didn't", "Grüneisen parameter, linear thermal expansion: PET-MAD, quasi-harmonic to first order, on a structure that the potential relaxed and DFT didn't, at 300 K", "heat capacity: PET-MAD, quasi-harmonic to first order, at constant pressure, on a structure that the potential relaxed and DFT didn't, at 300 K"], "in_general": "The potential, not DFT, relaxes the crystal, whose phonons are calculated with it pulled and pushed. Grüneisen's relation gives the expansion, at the volume of 0 K. A potential's phonons can change erratically with strain. Which axis expands most is often wrong. The potential gives the forces and stresses. Our own scripts relax the crystal and take its compliance and force constants by finite differences, phonopy interpolates those, and the scripts sum over the modes.", "caveats": ["This first-order formula was chosen here over the full quasi-harmonic one because it matched measured expansions better, and this crystal may have been among those compared."]}, "structure": {"cell": {"a": 4.006}, "sites": [["Li", "4a", 0, 0, 0], ["H", "4b", 0.5, 0.5, 0.5]], "relaxed_in": "r²SCAN", "starting_structure": "a measured one, of the deuterated compound, from the Crystallography Open Database"}, "values": {"mean_linear_thermal_expansion_at_300_K_by_a_learned_potential_in_10⁻⁶/K": 30.4, "mean_linear_thermal_expansion_from_300_to_1000_K_by_a_learned_potential_in_10⁻⁶/K": null, "mean_Grüneisen_parameter_at_300_K_by_a_learned_potential": 1.16, "thermal_pressure_coefficient_at_300_K_by_a_learned_potential_in_MPa/K": 3.3, "Reuss_bulk_modulus_at_300_K_by_a_learned_potential_in_GPa": "36.0 (and 36.8 at 0 K without vibrations)", "heat_capacity_at_constant_pressure_at_300_K_by_a_learned_potential_in_J/(K·mol_of_atoms)": 15.0, "thermal_expansion_along_a_at_300_K_by_a_learned_potential_in_10⁻⁶/K": 30.4, "thermal_expansion_along_b_at_300_K_by_a_learned_potential_in_10⁻⁶/K": 30.4, "thermal_expansion_along_c_at_300_K_by_a_learned_potential_in_10⁻⁶/K": 30.4}, "notes_on_the_results": {"notes": ["Thermal expansion, quasi-harmonic to first order, in the learned potential PET-MAD, which learned r²SCAN. The potential itself relaxed the crystal, to 8.04 Å³ per atom, and every value here is for that structure, which DFT didn't relax. The phonons are on a dense mesh, with the crystal pulled and pushed a little. It leaves out electrons, spins, defects, melting and other changes of phase, and any anharmonicity beyond the modes' shift with strain.", "At 300 K the mean linear coefficient is 30.4 × 10⁻⁶/K. The mean coefficient is 8.0 at 100 K, 21.2 at 200 K, 36.4 at 400 K and 40.2 at 500 K. By 700 K its mean length has changed by over 1.7%, beyond which this first-order theory isn't trusted. At face value, and if the crystal stays solid, it gives an average of 42.1 from 300 to 1000 K, which isn't counted as a result. The modes and the stiffness are kept as at 0 K, so a real crystal's coefficient usually rises further when hot.", "At 300 K the coefficient is the mean Grüneisen parameter, 1.16, times the heat capacity, 2.84 J/(K cm³), over three times the bulk modulus, 36.1 GPa by Reuss's bound, all at the volume that zero-point motion gives at 0 K. The first two multiply to the thermal pressure coefficient, by which the pressure rises at fixed volume: 3.30 MPa/K.", "The lower half of the modes, at 304 cm⁻¹ on average and with 98% of their kinetic energy on Li, have a Grüneisen parameter of 1.16, and add 21.8 × 10⁻⁶/K to the mean coefficient. For the upper half (821 cm⁻¹, 98% on H) those are 1.17 and 8.6.", "Zero-point motion changes the static crystal's volume by +5.90%, and warming to 300 K by a further +1.31%. That takes the bulk modulus from the static crystal's 36.8 GPa to 36.0. The heat capacity at 300 K is 14.5 J/(K·mol of atoms) at constant volume, and 15.0 at constant pressure."]}, "run_times": {"this_calculation": ["The learned potential PET-MAD, relaxation (2 atoms): 11 s on 4 vCPUs (AMD EPYC).", "The learned potential PET-MAD, relaxation, and quasi-harmonic phonons in supercells (2-atom unit cell): 35 s on 4 vCPUs (AMD EPYC).", "Together these used 3.1 vCPU-minutes."]}}